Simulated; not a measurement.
{"formula": "BaLaAuSe2S", "space_group": "Cmcm", "property": "phonon spectrum", "method": {"name": "harmonic phonons by finite displacements in r²SCAN+rVV10", "program": "The DFT code for the forces and phonopy 4.13 for the interpolation, with our own scripts for the force constants and sums", "known_error": "In our tests of r²SCAN on insulators without moments, the highest optical frequency at Γ, without any longitudinal shift, was typically 1.3% from the measured one (91 crystals) and the entropy at 298 K 1.2% (62), with nine in ten within about 6 and 4%, but one soft polar mode was 30% too low."}, "notes": ["The force constants are from frozen waves at 6 distinct wavevectors, on a superlattice that is at least 8 Å across.", "The LO–TO splitting is from Born charges and ε∞ found by perturbation theory with r²SCAN.", "The sums over the modes are given whether or not the crystal survives to each temperature, and leave out anharmonicity and thermal expansion.", "An instability between the calculated wavevectors could be missed, as could a weak one to a uniform strain.", "The Debye temperature is that of a Debye spectrum with the same mean frequency, and can lie far from the usual one, which rests on the sound waves.", "The dispersion's lines are in the reciprocal axes of the conventional cell, and run from Γ up to the wave that doubles the primitive cell. A point with * is interpolated, which is least sure for the lowest branches, and can make a real mode imaginary. At ζ = 0 the longitudinal modes have their shift for that direction. On a superlattice under 10 Å across, a low mode with * can be off by half or more, as one was in our test of HfVGe.", "Wavevectors q are in the reciprocal axes of the conventional cell. After ≡ comes the shortest equivalent one.", "The values leave out spin–orbit coupling.", "The remaining notes are on the crystal's structure and ground state.", "The gap in r²SCAN+rVV10 is typically 20 to 30% too narrow, by our tests."], "caution": "Some of these results are doubtful; see the notes after them.", "structure": {"cell": {"a": 4.298, "b": 13.997, "c": 10.786}, "sites": [["Ba", "4c", 0, 0.2602, 0.25], ["La", "4a", 0, 0, 0], ["Au", "4c", 0, 0.53, 0.25], ["Se", "8f", 0, 0.3543, 0.5596], ["S", "4c", 0, 0.9251, 0.25]], "relaxed_in": "r²SCAN+rVV10", "starting_structure": "a calculated one from the Open Quantum Materials Database"}, "values": {"has_imaginary_modes": null, "highest_frequency_cm-1": 263, "optical_frequencies_at_gamma_cm-1": [9, 16, 44, 53, 54, 55, 57, 65, 69, 70, 82, 83, 87, 101, 117, 121, 122, 125, 130, 130, 131, 143, 161, 163, 164, 167, 173, 193, 195, 221, 223, 223, 263], "frequencies_at_zone_boundary_cm-1": {"q = (1, 0, 0) ≡ (0, 1, 0)": [5, 16, 30, 39, 42, 44, 48, 49, 60, 62, 63, 66, 70, 71, 79, 94, 99, 115, 119, 126, 128, 130, 131, 131, 147, 152, 156, 163, 177, 184, 193, 197, 223, 229, 234, 259], "q = (1, 0, 1/2) ≡ (0, 1, 1/2)": [12, 12, 35, 35, 46, 46, 52, 52, 54, 54, 69, 69, 73, 73, 87, 87, 110, 110, 116, 116, 128, 128, 138, 138, 147, 147, 153, 153, 182, 182, 195, 195, 226, 226, 252, 252], "q = (0, 0, 1/2)": [13, 13, 29, 29, 34, 34, 45, 45, 52, 52, 72, 72, 77, 77, 97, 97, 101, 101, 119, 119, 128, 128, 136, 136, 161, 161, 164, 164, 168, 168, 194, 194, 221, 221, 263, 263], "q = (1/2, 1/2, 0)": [31, 38, 42, 44, 48, 49, 61, 63, 69, 71, 76, 77, 80, 88, 94, 105, 108, 116, 129, 130, 131, 135, 136, 136, 142, 154, 158, 159, 169, 171, 218, 220, 221, 240, 245, 253], "q = (1/2, 1/2, 1/2)": [34, 34, 42, 42, 51, 51, 61, 61, 72, 72, 76, 76, 89, 89, 99, 99, 113, 113, 124, 124, 134, 134, 138, 138, 146, 146, 159, 159, 170, 170, 219, 219, 240, 240, 242, 242]}, "dispersion_cm-1": {"(ζ, 0, 0)": {"ζ = 0": [0, 0, 0, 16, 16, 44, 53, 54, 55, 57, 65, 69, 70, 82, 83, 87, 101, 117, 121, 122, 125, 130, 131, 143, 159, 161, 163, 164, 167, 173, 193, 221, 223, 223, 232, 262], "ζ = 1/2*": [31, 37, 42, 44, 48, 49, 61, 62, 70, 71, 76, 76, 80, 89, 94, 98, 115, 116, 126, 132, 132, 134, 137, 137, 142, 154, 158, 159, 169, 172, 218, 220, 221, 240, 245, 253], "ζ = 1": [5, 16, 30, 39, 42, 44, 48, 49, 60, 62, 63, 66, 70, 71, 79, 94, 99, 115, 119, 126, 128, 130, 131, 131, 147, 152, 156, 163, 177, 184, 193, 197, 223, 229, 234, 259]}, "(0, ζ, 0)": {"ζ = 0": [0, 0, 0, 9, 16, 44, 53, 54, 55, 57, 65, 69, 70, 82, 83, 87, 114, 117, 122, 124, 125, 130, 130, 131, 143, 161, 163, 167, 173, 185, 193, 195, 223, 223, 240, 262], "ζ = 1/2*": [7, 16, 21, 31, 35, 42, 45, 53, 58, 59, 63, 66, 71, 75, 78, 95, 109, 116, 120, 125, 128, 129, 130, 130, 146, 154, 156, 172, 174, 183, 193, 196, 223, 226, 238, 261], "ζ = 1": [5, 16, 30, 39, 42, 44, 48, 49, 60, 62, 63, 66, 70, 71, 79, 94, 99, 115, 119, 126, 128, 130, 131, 131, 147, 152, 156, 163, 177, 184, 193, 197, 223, 229, 234, 259]}, "(0, 0, ζ)": {"ζ = 0": [0, 0, 0, 9, 16, 44, 54, 54, 55, 57, 65, 69, 70, 82, 83, 89, 101, 117, 121, 122, 125, 130, 131, 143, 158, 161, 164, 164, 167, 173, 193, 195, 221, 223, 261, 262], "ζ = 1/4*": [9, 15, 15, 18, 28, 40, 48, 53, 53, 53, 70, 71, 72, 81, 86, 92, 100, 115, 117, 121, 126, 130, 132, 140, 159, 162, 163, 165, 166, 171, 193, 195, 221, 222, 262, 263], "ζ = 1/2": [13, 13, 29, 29, 34, 34, 45, 45, 52, 52, 72, 72, 77, 77, 97, 97, 101, 101, 119, 119, 128, 128, 136, 136, 161, 161, 164, 164, 168, 168, 194, 194, 221, 221, 263, 263]}}, "density_of_states": {"bin_width_cm-1": 20, "percent_of_modes": [2, 7, 14, 13, 9, 8, 15, 9, 7, 1, 4, 7, 4, 0]}, "mean_frequency_cm-1": 119, "mean_frequency_by_element_cm-1": {"Ba": 81, "La": 112, "Au": 49, "Se": 128, "S": 218}, "debye_temperature_of_the_mean_frequency_K": 229, "widest_gap_cm-1": 8, "branch_groups": [{"branches": 30, "range_cm-1": [0, 185], "kinetic_energy_percent": {"Se": 39, "Au": 20, "Ba": 20, "La": 19}}, {"branches": 6, "range_cm-1": [193, 263], "kinetic_energy_percent": {"S": 91}}], "zero_point_energy_meV_per_atom": 22.2, "vibrational_free_energy_meV_per_atom": {"50 K": 21, "100 K": 13, "200 K": -15, "298 K": -55, "600 K": -221, "1000 K": -502}, "vibrational_entropy_J_per_K_mol_atoms": {"50 K": 8.5, "100 K": 19.3, "200 K": 34.2, "298 K": 43.6, "600 K": 60.7, "1000 K": 73.4}, "isochoric_heat_capacity_J_per_K_mol_atoms": {"50 K": 11.8, "100 K": 19.1, "200 K": 23.1, "298 K": 24.1, "600 K": 24.7, "1000 K": 24.9}, "isochoric_specific_heat_at_298_K_J_per_g_K": 0.218, "mean_on_site_force_constant_N_per_m": {"Ba": 60, "La": 119, "Au": 42, "Se": 83, "S": 93}, "rms_displacement_along_one_axis_at_298_K_Å": null, "rms_displacement_along_one_axis_at_0_K_Å": null, "rms_displacement_by_axis_at_298_K_Å": null}, "ground_state": {"method": "r²SCAN+rVV10", "program": "dft", "energy_above_hull_meV_per_atom": 16, "magnetic_order": "none"}, "notes_on_the_results": {"notes": ["The mode of 5 cm⁻¹ at the zone-boundary point q = (1, 0, 0) ≡ (0, 1, 0) is within the calculation's noise of zero, and so might be imaginary.", "The optical frequencies at Γ are without the shift of the longitudinal modes, which takes none above the highest.", "The zone's boundary is listed only where a wave doubles the cell. The softest mode there has 97% of its kinetic energy on Au, and moves the atoms mostly along a. Au moves furthest.", "A mode at Γ or on the zone's boundary is too soft, beside the calculation's noise, to be sure of its frequency or that it's real, so the displacements are unsettled and may be far off, and the sums at 50 to 200 K are less sure than the rest."]}, "run_times": {"this_property": ["r²SCAN+rVV10 single point (12 atoms, 96 k-points): 26 s on 4 vCPUs (AMD EPYC).", "r²SCAN+rVV10 single point, 54 runs: from 11 s (12 atoms, 96 k-points) to 44 s (24 atoms, 48 k-points) on 16 vCPUs (AMD EPYC), summing to 27 min.", "r²SCAN DFPT permittivity and Born charges with their ground state (12 atoms, 81 k-points, further k-points of its own for the field's response): 72 s on 16 vCPUs (AMD EPYC).", "phonopy, phonon spectrum and thermal properties from given force constants (12 atoms): 3 s on 4 vCPUs (AMD EPYC).", "phonopy, phonon density of states from given force constants (12 atoms): 2 s on 4 vCPUs (AMD EPYC).", "phonopy, phonon dispersion from given force constants (12 atoms): 1 s on 4 vCPUs (AMD EPYC).", "Together these used 7.5 vCPU-hours."]}}